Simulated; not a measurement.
{"formula": "TmPt2", "space_group": "Fd-3m", "property": "relaxed structure and ground state", "method": {"name": "PBE0", "program": "our DFT code", "in_general": "The crystal is relaxed with density functional theory in our DFT code, a plane-wave PAW code, using PBE0, a hybrid functional with a quarter of exact exchange, with spin. DFT starts from a learned potential's guess (PET-MAD or PET-OMat) where that lies near the starting structure, and from the starting structure too where the guess goes far. A few collinear magnetic orders are tried wherever a moment survives, and the relaxation keeps the starting symmetry unless such an order lowers it. All this is at 0 K, for perfectly ordered crystals, without zero-point energy, spin–orbit coupling, a Hubbard U or long-range dispersion forces. Here r²SCAN relaxes each crystal first and searches its magnetic orders. PBE0 then relaxes it again on a coarser k-mesh, and its energy is corrected to the usual mesh by the change that r²SCAN shows between the two. In HSE06, where we tested it, that leaves an error of about 2 meV per atom in an insulator, and up to 20 in a metal. Where both functionals give a crystal no moments and a gap of over 0.15 eV, and r²SCAN shows that the coarser mesh displaces its structure, that is corrected in the same way.", "caveats": ["Holding 4f in the core can leave false steps in formation energy against La and Lu, which keep it in the valence. We haven't measured them in PBE0. A frozen 4f shell overstates the lanthanides' contraction. In our r²SCAN tests against measured cells, insulators' volumes were typically 2% too large with Pr or Nd and 1 to 2% too small with Dy to Tm, against 0.5% too large with Y, La or Lu.", "Our PAW files hold the 4f electrons of Tm in the core, as those of a trivalent ion, so its 4f moments and levels are left out unless a method treats that shell by name."]}, "notes": ["Tm is calculated as trivalent, with its 4f electrons held in the core, so their moment and levels are left out. Its PAW file is pslibrary's, regenerated by Quantum ESPRESSO 7.5's atomic code with an added f projector that was set by agreement with VASP.", "Holding 4f in the core can leave false steps in formation energy against La and Lu, which keep it in the valence. We haven't measured them in PBE0. A frozen 4f shell overstates the lanthanides' contraction. In our r²SCAN tests against measured cells, insulators' volumes were typically 2% too large with Pr or Nd and 1 to 2% too small with Dy to Tm, against 0.5% too large with Y, La or Lu.", "PBE0 began from r²SCAN's result, and ran on a coarser k-mesh. Its energy is corrected to the usual mesh by the change that r²SCAN shows between the two, which in a metal leaves it uncertain by 5 to 20 meV per atom."], "structure": {"origin_choice": 2, "cell": {"a": 7.589}, "sites": [["Tm", "8a", 0.125, 0.125, 0.125], ["Pt", "16d", 0.5, 0.5, 0.5]], "relaxed_in": "PBE0", "starting_structure": "a measured one from the Crystallography Open Database", "before_relaxation": {"space_group": "Fd-3m", "origin_choice": 2, "cell": {"a": 7.556}, "sites": [["Tm", "8a", 0.125, 0.125, 0.125], ["Pt", "16d", 0.5, 0.5, 0.5]]}}, "values": {"volume_Å3_per_atom": 18.21, "density_g_per_cm3": 17.0, "formation_energy_eV_per_atom": -1.23, "band_gap_eV": 0.0, "magnetic_order_without_4f_moments": "ferromagnetic", "net_spin_moment_without_4f_moments_μB_per_formula_unit": 0.19, "largest_atomic_spin_moment_without_4f_moments_μB": 0.05}, "measured": ["Measured at an unlisted temperature: a = 7.556 Å (Moriarty et al., Acta Crystallographica 21, 840, 1966; COD 2310232). The relaxed volume is 1.3% larger."], "notes_on_the_results": {"notes": ["Relaxed TmPt₂: space group Fd-3m, 6 atoms in the primitive cell, 18.21 Å³ per atom, 17.00 g/cm³", "Neighbours: Tm has 12 Pt at 3.15 Å and 4 Tm at 3.29 Å. Pt has 6 Pt at 2.68 Å and 6 Tm at 3.15 Å [icosahedron].", "Formation energy: −1.230 eV per atom, from hcp Tm (space group P6_3/mmc, with weak ferromagnetic 5d moments in PBE0) and fcc Pt (space group Fm-3m, ferromagnetic in the lowest state that our search found in PBE0, unlike the real metal).", "Magnetism: ferromagnetic, with a net moment of 0.19 μB per formula unit (μ₀M = 0.041 T). The moments within atomic spheres, whose radii are about 0.4 of each atom's shortest bond and so grow with it, are Tm 0.05 μB. Tm's 4f moment is left out, since its 4f electrons are held in the core. r²SCAN gives smaller moments or none. These came from a start with parallel high spins in PBE0, which ended 3 meV per atom below its run from r²SCAN's state, before any atom moved. Opposed spins of that size weren't tried, so they may lie lower.", "r²SCAN had relaxed the crystal to 18.18 Å³ per atom.", "Band gap (PBE0): none, so it is a metal."]}, "run_times": {"this_calculation": ["Our DFT code, r²SCAN single point, 17 runs: from 7 s (6 atoms, 7×7×7 k-mesh, light settings) to 34 s (12 atoms, 256 k-points, spin-polarised, light settings) on 4 vCPUs (Intel Xeon), summing to 4.0 min.", "Our DFT code, r²SCAN single point (12 atoms, 216 k-points, spin-polarised, light settings): 13 s on 16 vCPUs (Intel Xeon).", "Our DFT code, r²SCAN relaxation (6 atoms, 7×7×7 k-mesh, 5 steps): 11 s on 4 vCPUs (Intel Xeon).", "Our DFT code, PBE0 single point, 3 runs (6 atoms, 5×5×5 k-mesh): from 36 s to 2.4 min (spin-polarised) on 16 vCPUs, summing to 3.6 min.", "Our DFT code, PBE0 relaxation, 2 runs (6 atoms, 5×5×5 k-mesh, 4 steps): 78 s and 3.1 min (spin-polarised) on 16 vCPUs (Intel Xeon).", "Together these used 2.5 vCPU-hours."]}}